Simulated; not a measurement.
{"formula": "BaLa2Ti3O10", "space_group": "Cmcm", "property": "quasiparticle band gap", "method": {"name": "G₀W₀ from r²SCAN with the DFT code's correction for the incomplete basis and the self-energy's off-diagonal terms, without phonons or spin–orbit coupling, but for the values that name the coupling", "program": "The DFT code, with the basis correction and the off-diagonal terms from", "known_error": "In our tests on 28 compounds of Ti, V or Cr, G₀W₀ from r²SCAN with the basis correction and the self-energy's diagonal alone missed 9 measured band gaps by 0.3 eV on average (by 6% in the median) and by 0.9 at worst, and was too wide in 7 and too narrow in 2. It lay from 0.27 eV below to 2.61 eV above the 19 measured optical gaps, which excitons can lower, and differed from them by 32% in the median. Spin–orbit coupling was included in 24 of those tests."}, "notes": ["For the gap with spin–orbit coupling, each band edge is moved as the coupling moves it in r²SCAN.", "Excitons absorb light below this gap: by some tens of meV in a covalent semiconductor, by up to several tenths of an eV in an oxide, and by 1 to 4 eV where molecular ions or separate groups, such as NO₂⁻ or VO₄³⁻, hold them.", "Coordinates of k are in the reciprocal axes of the conventional cell."], "caution": "Some of these results are doubtful; see the notes after them.", "values": {"band_gap_eV": 3.75, "gap_type": "indirect, but nearly direct", "valence_top_at": "zone-boundary point k = (0.5, 0.5, 0)", "conduction_bottom_at": "zone-boundary point k = (0, 1, 0)", "least_direct_gap_eV": 3.81, "least_direct_gap_at": "Γ", "numerical_error_eV": 0.26, "quasiparticle_weight_at_valence_top": 0.75, "quasiparticle_weight_at_conduction_bottom": 0.76, "gap_between_the_same_states_in_r²SCAN_eV": 2.54, "gap_between_the_same_states_with_bare_exchange_eV": 14.6, "band_gap_with_spin_orbit_eV": 3.75, "least_direct_gap_with_spin_orbit_eV": 3.77}, "measured": ["Measured on BaLa2Ti3O10 (C222): band gap 3.33 eV (powder, diffuse reflectance)."], "structure": {"cell": {"a": 3.914, "b": 28.37, "c": 7.679}, "sites": [["Ba", "4c", 0, 0.2589, 0.25], ["La", "4c", 0, 0.4266, 0.25], ["La", "4c", 0, 0.579, 0.25], ["Ti", "4a", 0, 0, 0], ["Ti", "8f", 0, 0.1473, 0.5039], ["O", "4b", 0, 0.5, 0], ["O", "4c", 0, 0.1456, 0.25], ["O", "4c", 0, 0.875, 0.25], ["O", "4c", 0, 0.9865, 0.25], ["O", "8f", 0, 0.0669, 0.0424], ["O", "8f", 0, 0.2081, 0.5433], ["O", "8f", 0, 0.367, 0.0064]], "relaxed_in": "r²SCAN", "starting_structure": "a calculated one from the Materials Project"}, "ground_state": {"method": "r²SCAN", "program": "dft", "energy_above_hull_meV_per_atom": 0, "band_gap_eV": 2.53, "magnetic_order": "none"}, "notes_on_the_results": {"notes": ["Other k-points, in another valley or along a flat band, lie so near an edge in energy that whether the gap is direct is too close to tell. Taken at face value, the valence band is about as high at a point near k = (0.5, 0, 0.33) as at the zone-boundary point k = (0.5, 0.5, 0).", "On 15 k-points, with the screening and the empty bands cut off at 100 eV, G₀W₀'s gap is an unconverged 3.82 eV between the two states that form the edges with the basis correction, but before the bands mix. Extrapolating the mesh, from 6 and 15 points, changes that by −0.01 eV. The DFT code's own correction for the incomplete basis, taken from two further runs on that finer mesh, one without it and one with it and with the program's own choice of bands and screening cutoff, changes it by −0.04 eV. The self-energy's off-diagonal terms, which let the bands mix, are from one more run on that mesh, with more bands, and change the gap by −0.02 eV. An edge lies between the mesh's points, where the correction is interpolated. The numerical error is about ±0.26 eV, mostly from the basis. The basis's share of that error isn't measured for this crystal, but is taken as 40% of the correction, and at least 0.25 eV. That of the mixing is taken as 1% of the gap.", "r²SCAN can mix the empty f levels of La with the d levels, which the off-diagonal terms can undo.", "The weights Z, the gaps between the same states and any remark on the bands' order are for the states before they mix.", "The compact d and f levels of La and Ti converge very slowly with the basis in GW, so where they form a band edge, the gap rests on the DFT code's correction for that basis, and may be off by a few tenths of an eV. Its accuracy isn't established for Ti, where the error may be larger.", "Spin–orbit coupling changes r²SCAN's gap by under 0.02 eV.", "The quasiparticle equation is linearised, but for the off-diagonal terms' effect, which is the difference between its roots with and without them. The weights Z are from the runs without the basis correction.", "The DFT code gives the quasiparticle levels and their correction for the basis, and our own scripts extrapolate them in k-points and interpolate them onto a denser mesh of k-points."]}, "run_times": {"this_property": ["G₀W₀@r²SCAN quasiparticle energies with their ground state (32 atoms, 6 k-points, 1,096 bands, 100 eV screening cutoff): 2.0 min on 4 vCPUs (AMD EPYC).", "G₀W₀@r²SCAN quasiparticle energies with their ground state (32 atoms, 15 k-points, 1,096 bands, 100 eV screening cutoff): 84 s on 16 vCPUs (AMD EPYC).", "r²SCAN single point with band energies (32 atoms, 36 k-points, bands at 7 k-points): 31 s on 4 vCPUs (AMD EPYC).", "G₀W₀@r²SCAN quasiparticle energies without the basis correction, with their ground state (32 atoms, 15 k-points, 1,096 bands, 100 eV screening cutoff): 2.6 min on 4 vCPUs (Intel Xeon).", "G₀W₀@r²SCAN quasiparticle energies with the basis correction, with their ground state (32 atoms, 15 k-points, 777 bands, 101 eV screening cutoff): 2.5 min on 4 vCPUs (Intel Xeon).", "G₀W₀@r²SCAN quasiparticle energies with the basis correction and off-diagonal terms, with their ground state (32 atoms, 15 k-points, 977 bands, 101 eV screening cutoff): 13 min on 4 vCPUs (Intel Xeon).", "r²SCAN+SOC single point with band energies (32 atoms, 36 k-points, with a search for the band edges over many further k-points): 41 s on 16 vCPUs (AMD EPYC).", "Together these used 1.9 vCPU-hours."]}}